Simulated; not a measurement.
{"formula": "C6H6Li2O6", "space_group": "C2/m", "property": "infrared spectrum", "method": {"name": "r²SCAN+rVV10, from the harmonic vibrations at Γ and the Born charges, with the response to a field in r²SCAN", "program": "dft", "known_error": "In our tests of r²SCAN on 200 measured infrared and Raman lines of 41 crystals, half of the frequencies were within 1.6% and nine in ten within 7%, soft ones worst, but no intensity was compared with a measurement."}, "notes": ["By symmetry, the optical modes are 37Ag + 23Bg, seen in Raman spectra alone; and 22Au + 35Bu, seen in infrared spectra alone.", "Only a few kinds of bond are examined in naming a mode's motion, so it may also stretch others.", "The lines are at their harmonic, transverse frequencies. Stability away from Γ wasn't calculated. Intensities are areas, averaged over directions and for a mole of the formula as it's written. A relative one has the largest as 100, and is null where symmetry forbids the line. Brackets give the direction of the field that is absorbed. Only the main shares of the kinetic energy are given.", "Harmonic stretches of bonds to H lie several per cent above the real ones.", "The remaining notes are on the crystal's structure and ground state.", "The gap in r²SCAN+rVV10 is typically 20 to 30% too narrow, by our tests."], "structure": {"cell": {"a": 15.827, "b": 6.237, "c": 7.889, "beta": 116.31}, "sites": [["Li", "4i", 0.101, 0, 0.0493], ["Li", "4i", 0.2828, 0, 0.9333], ["H", "4i", 0.1649, 0, 0.5212], ["H", "4i", 0.4874, 0, 0.1684], ["H", "8j", 0.175, 0.3175, 0.2933], ["H", "8j", 0.2445, 0.174, 0.2476], ["C", "4i", 0.0165, 0, 0.336], ["C", "4i", 0.0832, 0, 0.6795], ["C", "4i", 0.0948, 0, 0.5143], ["C", "4i", 0.4112, 0, 0.3355], ["C", "4i", 0.4179, 0, 0.5345], ["C", "4i", 0.493, 0, 0.3106], ["O", "4i", 0.0213, 0, 0.1817], ["O", "4i", 0.1491, 0, 0.8456], ["O", "4i", 0.3287, 0, 0.2012], ["O", "4i", 0.3405, 0, 0.5454], ["O", "8j", 0.1857, 0.256, 0.1901]], "relaxed_in": "r²SCAN+rVV10", "starting_structure": "a measured one from the Crystallography Open Database"}, "values": {"infrared_active_lines": 57, "strongest_line_cm-1": 3514, "its_intensity_km_per_mol": 3724, "total_intensity_km_per_mol": 15666, "highest_polar_longitudinal_frequency_cm-1": 3566, "lines": [{"frequency_cm-1": 74, "symmetry": "Bg", "relative_intensity": null, "raman_active": true, "kinetic_energy": "O 73%", "motion": "turns C₆H₂O₄ groups"}, {"frequency_cm-1": 82, "symmetry": "Au (∥ b)", "relative_intensity": 0, "raman_active": false, "kinetic_energy": "O 73%"}, {"frequency_cm-1": 96, "symmetry": "Ag", "relative_intensity": null, "raman_active": true, "kinetic_energy": "O 75%, C 17%", "motion": "turns C₆H₂O₄ groups"}, {"frequency_cm-1": 103, "symmetry": "Bg", "relative_intensity": null, "raman_active": true, "kinetic_energy": "O 57%, C 35%", "motion": "turns C₆H₂O₄ groups"}, {"frequency_cm-1": 106, "symmetry": "Bu (⊥ b)", "relative_intensity": 0, "raman_active": false, "kinetic_energy": "C 49%, O 43%", "motion": "shifts C₆H₂O₄ groups"}, {"frequency_cm-1": 125, "symmetry": "Bg", "relative_intensity": null, "raman_active": true, "kinetic_energy": "O 79%", "motion": "turns C₆H₂O₄ groups"}, {"frequency_cm-1": 127, "symmetry": "Au (∥ b)", "relative_intensity": 0, "raman_active": false, "kinetic_energy": "O 74%, C 19%"}, {"frequency_cm-1": 130, "symmetry": "Bu (⊥ b)", "relative_intensity": 0, "raman_active": false, "kinetic_energy": "O 48%, C 45%", "motion": "shifts C₆H₂O₄ groups"}, {"frequency_cm-1": 135, "symmetry": "Bg", "relative_intensity": null, "raman_active": true, "kinetic_energy": "O 67%"}, {"frequency_cm-1": 143, "symmetry": "Au (∥ b)", "relative_intensity": 1, "raman_active": false, "kinetic_energy": "O 53%, C 28%"}, {"frequency_cm-1": 154, "symmetry": "Au (∥ b)", "relative_intensity": 0, "raman_active": false, "kinetic_energy": "O 73%, C 24%", "motion": "bends C₆H₂O₄ groups"}, {"frequency_cm-1": 156, "symmetry": "Ag", "relative_intensity": null, "raman_active": true, "kinetic_energy": "O 71%, C 20%", "motion": "turns C₆H₂O₄ groups"}, {"frequency_cm-1": 158, "symmetry": "Bg", "relative_intensity": null, "raman_active": true, "kinetic_energy": "O 75%", "motion": "turns C₆H₂O₄ groups"}, {"frequency_cm-1": 170, "symmetry": "Bg", "relative_intensity": null, "raman_active": true, "kinetic_energy": "O 69%"}, {"frequency_cm-1": 185, "symmetry": "Au (∥ b)", "relative_intensity": 0, "raman_active": false, "kinetic_energy": "O 51%, C 38%", "motion": "bends C₆H₂O₄ groups"}, {"frequency_cm-1": 195, "symmetry": "Au (∥ b)", "relative_intensity": 0, "raman_active": false, "kinetic_energy": "O 69%", "motion": "shifts H₂O groups"}, {"frequency_cm-1": 196, "symmetry": "Bg", "relative_intensity": null, "raman_active": true, "kinetic_energy": "O 72%", "motion": "shifts H₂O groups"}, {"frequency_cm-1": 200, "symmetry": "Bu (⊥ b)", "relative_intensity": 1, "raman_active": false, "kinetic_energy": "O 69%, C 17%", "motion": "shifts H₂O groups"}, {"frequency_cm-1": 210, "symmetry": "Ag", "relative_intensity": null, "raman_active": true, "kinetic_energy": "O 80%", "motion": "shifts H₂O groups"}, {"frequency_cm-1": 217, "symmetry": "Ag", "relative_intensity": null, "raman_active": true, "kinetic_energy": "O 79%, H 15%", "motion": "shifts H₂O groups"}, {"frequency_cm-1": 229, "symmetry": "Bg", "relative_intensity": null, "raman_active": true, "kinetic_energy": "C 53%, O 38%", "motion": "bends C₆H₂O₄ groups"}, {"frequency_cm-1": 231, "symmetry": "Au (∥ b)", "relative_intensity": 1, "raman_active": false, "kinetic_energy": "O 60%, C 35%", "motion": "bends C₆H₂O₄ groups"}, {"frequency_cm-1": 234, "symmetry": "Bu (⊥ b)", "relative_intensity": 3, "raman_active": false, "kinetic_energy": "O 72%, C 15%", "motion": "shifts H₂O groups"}, {"frequency_cm-1": 239, "symmetry": "Bg", "relative_intensity": null, "raman_active": true, "kinetic_energy": "C 59%, O 33%", "motion": "bends C₆H₂O₄ groups"}, {"frequency_cm-1": 247, "symmetry": "Au (∥ b)", "relative_intensity": 0, "raman_active": false, "kinetic_energy": "O 75%, C 20%", "motion": "bends C₆H₂O₄ groups"}, {"frequency_cm-1": 273, "symmetry": "Ag", "relative_intensity": null, "raman_active": true, "kinetic_energy": "O 80%", "motion": "shifts H₂O groups"}, {"frequency_cm-1": 278, "symmetry": "Bu (⊥ b)", "relative_intensity": 1, "raman_active": false, "kinetic_energy": "O 82%", "motion": "shifts H₂O groups"}, {"frequency_cm-1": 346, "symmetry": "Bg", "relative_intensity": null, "raman_active": true, "kinetic_energy": "Li 75%, O 23%"}, {"frequency_cm-1": 360, "symmetry": "Bu (⊥ b)", "relative_intensity": 2, "raman_active": false, "kinetic_energy": "Li 67%, O 20%"}, {"frequency_cm-1": 360, "symmetry": "Au (∥ b)", "relative_intensity": 4, "raman_active": false, "kinetic_energy": "Li 76%, O 20%"}, {"frequency_cm-1": 364, "symmetry": "Ag", "relative_intensity": null, "raman_active": true, "kinetic_energy": "Li 52%, O 25%, C 18%"}, {"frequency_cm-1": 369, "symmetry": "Ag", "relative_intensity": null, "raman_active": true, "kinetic_energy": "Li 67%, O 28%"}, {"frequency_cm-1": 384, "symmetry": "Bu (⊥ b)", "relative_intensity": 2, "raman_active": false, "kinetic_energy": "Li 45%, O 39%"}, {"frequency_cm-1": 389, "symmetry": "Ag", "relative_intensity": null, "raman_active": true, "kinetic_energy": "O 43%, Li 24%, C 23%", "motion": "bends C₆H₂O₄ groups"}, {"frequency_cm-1": 404, "symmetry": "Au (∥ b)", "relative_intensity": 2, "raman_active": false, "kinetic_energy": "Li 75%, O 21%"}, {"frequency_cm-1": 410, "symmetry": "Ag", "relative_intensity": null, "raman_active": true, "kinetic_energy": "O 75%, C 16%", "motion": "bends C₆H₂O₄ groups"}, {"frequency_cm-1": 413, "symmetry": "Bu (⊥ b)", "relative_intensity": 2, "raman_active": false, "kinetic_energy": "Li 48%, O 46%"}, {"frequency_cm-1": 416, "symmetry": "Bg", "relative_intensity": null, "raman_active": true, "kinetic_energy": "Li 61%, O 24%"}, {"frequency_cm-1": 430, "symmetry": "Bu (⊥ b)", "relative_intensity": 13, "raman_active": false, "kinetic_energy": "Li 62%, O 30%"}, {"frequency_cm-1": 438, "symmetry": "Au (∥ b)", "relative_intensity": 4, "raman_active": false, "kinetic_energy": "C 62%, H 25%", "motion": "bends C₆H₂O₄ groups"}, {"frequency_cm-1": 439, "symmetry": "Ag", "relative_intensity": null, "raman_active": true, "kinetic_energy": "Li 62%, O 19%, C 16%"}, {"frequency_cm-1": 447, "symmetry": "Ag", "relative_intensity": null, "raman_active": true, "kinetic_energy": "O 40%, Li 32%, C 25%", "motion": "bends C₆H₂O₄ groups"}, {"frequency_cm-1": 449, "symmetry": "Bu (⊥ b)", "relative_intensity": 2, "raman_active": false, "kinetic_energy": "O 68%, C 23%", "motion": "bends C₆H₂O₄ groups"}, {"frequency_cm-1": 462, "symmetry": "Au (∥ b)", "relative_intensity": 0, "raman_active": false, "kinetic_energy": "C 63%, H 29%", "motion": "bends C₆H₂O₄ groups"}, {"frequency_cm-1": 485, "symmetry": "Bu (⊥ b)", "relative_intensity": 5, "raman_active": false, "kinetic_energy": "O 61%, Li 25%", "motion": "bends C₆H₂O₄ groups"}, {"frequency_cm-1": 492, "symmetry": "Ag", "relative_intensity": null, "raman_active": true, "kinetic_energy": "O 58%, Li 29%", "motion": "bends C₆H₂O₄ groups"}, {"frequency_cm-1": 498, "symmetry": "Au (∥ b)", "relative_intensity": 6, "raman_active": false, "kinetic_energy": "H 76%, O 19%", "motion": "turns H₂O groups"}, {"frequency_cm-1": 501, "symmetry": "Ag", "relative_intensity": null, "raman_active": true, "kinetic_energy": "O 46%, Li 34%, C 17%", "motion": "bends C₆H₂O₄ groups"}, {"frequency_cm-1": 512, "symmetry": "Bg", "relative_intensity": null, "raman_active": true, "kinetic_energy": "H 41%, C 27%, O 18%"}, {"frequency_cm-1": 524, "symmetry": "Bu (⊥ b)", "relative_intensity": 3, "raman_active": false, "kinetic_energy": "O 60%, Li 34%", "motion": "bends C₆H₂O₄ groups"}, {"frequency_cm-1": 531, "symmetry": "Bg", "relative_intensity": null, "raman_active": true, "kinetic_energy": "C 78%, O 20%", "motion": "bends C₆H₂O₄ groups"}, {"frequency_cm-1": 532, "symmetry": "Ag", "relative_intensity": null, "raman_active": true, "kinetic_energy": "C 44%, Li 31%, O 22%", "motion": "bends C₆H₂O₄ groups"}, {"frequency_cm-1": 537, "symmetry": "Bg", "relative_intensity": null, "raman_active": true, "kinetic_energy": "C 53%, H 25%, O 18%", "motion": "bends C₆H₂O₄ groups"}, {"frequency_cm-1": 544, "symmetry": "Ag", "relative_intensity": null, "raman_active": true, "kinetic_energy": "C 49%, O 40%", "motion": "bends C₆H₂O₄ groups"}, {"frequency_cm-1": 546, "symmetry": "Bu (⊥ b)", "relative_intensity": 9, "raman_active": false, "kinetic_energy": "Li 61%, O 31%"}, {"frequency_cm-1": 593, "symmetry": "Bu (⊥ b)", "relative_intensity": 16, "raman_active": false, "kinetic_energy": "H 71%, O 21%", "motion": "turns H₂O groups"}, {"frequency_cm-1": 606, "symmetry": "Ag", "relative_intensity": null, "raman_active": true, "kinetic_energy": "H 64%, Li 18%", "motion": "turns H₂O groups"}, {"frequency_cm-1": 686, "symmetry": "Ag", "relative_intensity": null, "raman_active": true, "kinetic_energy": "C 64%, O 30%", "motion": "stretches C–C"}, {"frequency_cm-1": 688, "symmetry": "Au (∥ b)", "relative_intensity": 18, "raman_active": false, "kinetic_energy": "H 91%", "motion": "turns H₂O groups"}, {"frequency_cm-1": 690, "symmetry": "Ag", "relative_intensity": null, "raman_active": true, "kinetic_energy": "C 63%, O 31%", "motion": "stretches C–C"}, {"frequency_cm-1": 691, "symmetry": "Bg", "relative_intensity": null, "raman_active": true, "kinetic_energy": "H 91%", "motion": "turns H₂O groups"}, {"frequency_cm-1": 719, "symmetry": "Ag", "relative_intensity": null, "raman_active": true, "kinetic_energy": "C 54%, O 30%, H 15%", "motion": "bends C₆H₂O₄ groups"}, {"frequency_cm-1": 725, "symmetry": "Ag", "relative_intensity": null, "raman_active": true, "kinetic_energy": "C 54%, O 31%", "motion": "bends C₆H₂O₄ groups"}, {"frequency_cm-1": 745, "symmetry": "Bg", "relative_intensity": null, "raman_active": true, "kinetic_energy": "H 59%, C 40%", "motion": "bends C₆H₂O₄ groups"}, {"frequency_cm-1": 756, "symmetry": "Au (∥ b)", "relative_intensity": 0, "raman_active": false, "kinetic_energy": "H 89%", "motion": "turns H₂O groups"}, {"frequency_cm-1": 756, "symmetry": "Bg", "relative_intensity": null, "raman_active": true, "kinetic_energy": "H 82%, C 15%"}, {"frequency_cm-1": 776, "symmetry": "Bu (⊥ b)", "relative_intensity": 1, "raman_active": false, "kinetic_energy": "O 50%, C 46%", "motion": "bends C₆H₂O₄ groups"}, {"frequency_cm-1": 779, "symmetry": "Bg", "relative_intensity": null, "raman_active": true, "kinetic_energy": "H 58%, C 40%", "motion": "bends C₆H₂O₄ groups"}, {"frequency_cm-1": 783, "symmetry": "Bu (⊥ b)", "relative_intensity": 2, "raman_active": false, "kinetic_energy": "O 50%, C 47%", "motion": "bends C₆H₂O₄ groups"}, {"frequency_cm-1": 796, "symmetry": "Au (∥ b)", "relative_intensity": 0, "raman_active": false, "kinetic_energy": "C 90%", "motion": "bends C₆H₂O₄ groups"}, {"frequency_cm-1": 809, "symmetry": "Au (∥ b)", "relative_intensity": 0, "raman_active": false, "kinetic_energy": "C 85%", "motion": "bends C₆H₂O₄ groups"}, {"frequency_cm-1": 831, "symmetry": "Au (∥ b)", "relative_intensity": 5, "raman_active": false, "kinetic_energy": "H 68%, C 31%", "motion": "bends C₆H₂O₄ groups"}, {"frequency_cm-1": 842, "symmetry": "Bu (⊥ b)", "relative_intensity": 0, "raman_active": false, "kinetic_energy": "C 48%, H 36%, O 15%", "motion": "stretches C–C"}, {"frequency_cm-1": 846, "symmetry": "Bu (⊥ b)", "relative_intensity": 0, "raman_active": false, "kinetic_energy": "C 51%, H 33%, O 16%", "motion": "stretches C–C"}, {"frequency_cm-1": 846, "symmetry": "Bg", "relative_intensity": null, "raman_active": true, "kinetic_energy": "C 66%, H 31%", "motion": "bends C₆H₂O₄ groups"}, {"frequency_cm-1": 857, "symmetry": "Au (∥ b)", "relative_intensity": 0, "raman_active": false, "kinetic_energy": "H 69%, C 29%", "motion": "bends C₆H₂O₄ groups"}, {"frequency_cm-1": 860, "symmetry": "Ag", "relative_intensity": null, "raman_active": true, "kinetic_energy": "H 91%", "motion": "turns H₂O groups"}, {"frequency_cm-1": 862, "symmetry": "Bg", "relative_intensity": null, "raman_active": true, "kinetic_energy": "C 58%, H 39%", "motion": "bends C₆H₂O₄ groups"}, {"frequency_cm-1": 889, "symmetry": "Bu (⊥ b)", "relative_intensity": 2, "raman_active": false, "kinetic_energy": "H 88%", "motion": "turns H₂O groups"}, {"frequency_cm-1": 911, "symmetry": "Bu (⊥ b)", "relative_intensity": 2, "raman_active": false, "kinetic_energy": "H 95%", "motion": "turns H₂O groups"}, {"frequency_cm-1": 915, "symmetry": "Ag", "relative_intensity": null, "raman_active": true, "kinetic_energy": "H 96%", "motion": "turns H₂O groups"}, {"frequency_cm-1": 1206, "symmetry": "Ag", "relative_intensity": null, "raman_active": true, "kinetic_energy": "H 71%, C 28%", "motion": "bends C₆H₂O₄ groups"}, {"frequency_cm-1": 1208, "symmetry": "Ag", "relative_intensity": null, "raman_active": true, "kinetic_energy": "H 71%, C 28%", "motion": "bends C₆H₂O₄ groups"}, {"frequency_cm-1": 1286, "symmetry": "Bu (⊥ b)", "relative_intensity": 5, "raman_active": false, "kinetic_energy": "C 48%, H 39%"}, {"frequency_cm-1": 1291, "symmetry": "Bu (⊥ b)", "relative_intensity": 0, "raman_active": false, "kinetic_energy": "C 72%, H 18%", "motion": "stretches C–C"}, {"frequency_cm-1": 1295, "symmetry": "Bu (⊥ b)", "relative_intensity": 3, "raman_active": false, "kinetic_energy": "H 47%, C 44%"}, {"frequency_cm-1": 1298, "symmetry": "Bu (⊥ b)", "relative_intensity": 4, "raman_active": false, "kinetic_energy": "C 69%, H 22%", "motion": "stretches C–C"}, {"frequency_cm-1": 1370, "symmetry": "Ag", "relative_intensity": null, "raman_active": true, "kinetic_energy": "C 60%, O 36%"}, {"frequency_cm-1": 1389, "symmetry": "Ag", "relative_intensity": null, "raman_active": true, "kinetic_energy": "C 70%, O 26%", "motion": "stretches C–C"}, {"frequency_cm-1": 1395, "symmetry": "Bu (⊥ b)", "relative_intensity": 10, "raman_active": false, "kinetic_energy": "C 76%, O 22%", "motion": "stretches C–C antisymmetrically"}, {"frequency_cm-1": 1398, "symmetry": "Ag", "relative_intensity": null, "raman_active": true, "kinetic_energy": "C 84%", "motion": "stretches C–C"}, {"frequency_cm-1": 1407, "symmetry": "Bu (⊥ b)", "relative_intensity": 3, "raman_active": false, "kinetic_energy": "C 80%, O 20%", "motion": "stretches C–C antisymmetrically"}, {"frequency_cm-1": 1407, "symmetry": "Ag", "relative_intensity": null, "raman_active": true, "kinetic_energy": "C 95%", "motion": "stretches C–C"}, {"frequency_cm-1": 1531, "symmetry": "Bu (⊥ b)", "relative_intensity": 58, "raman_active": false, "kinetic_energy": "C 84%"}, {"frequency_cm-1": 1551, "symmetry": "Ag", "relative_intensity": null, "raman_active": true, "kinetic_energy": "C 69%, H 25%"}, {"frequency_cm-1": 1561, "symmetry": "Au (∥ b)", "relative_intensity": 0, "raman_active": false, "kinetic_energy": "H 94%", "motion": "bends H₂O groups"}, {"frequency_cm-1": 1564, "symmetry": "Bu (⊥ b)", "relative_intensity": 41, "raman_active": false, "kinetic_energy": "C 70%, H 17%"}, {"frequency_cm-1": 1568, "symmetry": "Ag", "relative_intensity": null, "raman_active": true, "kinetic_energy": "C 70%, O 26%", "motion": "stretches C–O"}, {"frequency_cm-1": 1581, "symmetry": "Bu (⊥ b)", "relative_intensity": 11, "raman_active": false, "kinetic_energy": "C 52%, H 34%"}, {"frequency_cm-1": 1582, "symmetry": "Bg", "relative_intensity": null, "raman_active": true, "kinetic_energy": "H 94%", "motion": "bends H₂O groups"}, {"frequency_cm-1": 1608, "symmetry": "Ag", "relative_intensity": null, "raman_active": true, "kinetic_energy": "C 53%, H 26%, O 21%", "motion": "stretches C–O"}, {"frequency_cm-1": 1627, "symmetry": "Ag", "relative_intensity": null, "raman_active": true, "kinetic_energy": "C 75%, O 20%", "motion": "stretches C–O"}, {"frequency_cm-1": 1631, "symmetry": "Bu (⊥ b)", "relative_intensity": 1, "raman_active": false, "kinetic_energy": "C 75%, O 24%", "motion": "stretches C–O"}, {"frequency_cm-1": 1646, "symmetry": "Bu (⊥ b)", "relative_intensity": 4, "raman_active": false, "kinetic_energy": "H 46%, C 38%, O 15%"}, {"frequency_cm-1": 1658, "symmetry": "Ag", "relative_intensity": null, "raman_active": true, "kinetic_energy": "H 48%, C 40%"}, {"frequency_cm-1": 3144, "symmetry": "Bu (⊥ b)", "relative_intensity": 0, "raman_active": false, "kinetic_energy": "H 92%", "motion": "stretches C–H"}, {"frequency_cm-1": 3146, "symmetry": "Ag", "relative_intensity": null, "raman_active": true, "kinetic_energy": "H 92%", "motion": "stretches C–H"}, {"frequency_cm-1": 3152, "symmetry": "Bu (⊥ b)", "relative_intensity": 0, "raman_active": false, "kinetic_energy": "H 92%", "motion": "stretches C–H"}, {"frequency_cm-1": 3153, "symmetry": "Ag", "relative_intensity": null, "raman_active": true, "kinetic_energy": "H 92%", "motion": "stretches C–H"}, {"frequency_cm-1": 3417, "symmetry": "Bg", "relative_intensity": null, "raman_active": true, "kinetic_energy": "H 95%", "motion": "stretches O–H"}, {"frequency_cm-1": 3417, "symmetry": "Au (∥ b)", "relative_intensity": 5, "raman_active": false, "kinetic_energy": "H 95%", "motion": "stretches O–H"}, {"frequency_cm-1": 3457, "symmetry": "Ag", "relative_intensity": null, "raman_active": true, "kinetic_energy": "H 95%", "motion": "stretches O–H"}, {"frequency_cm-1": 3458, "symmetry": "Bu (⊥ b)", "relative_intensity": 39, "raman_active": false, "kinetic_energy": "H 95%", "motion": "stretches O–H"}, {"frequency_cm-1": 3473, "symmetry": "Au (∥ b)", "relative_intensity": 25, "raman_active": false, "kinetic_energy": "H 93%", "motion": "stretches O–H antisymmetrically"}, {"frequency_cm-1": 3475, "symmetry": "Bg", "relative_intensity": null, "raman_active": true, "kinetic_energy": "H 93%", "motion": "stretches O–H antisymmetrically"}, {"frequency_cm-1": 3505, "symmetry": "Ag", "relative_intensity": null, "raman_active": true, "kinetic_energy": "H 94%", "motion": "stretches O–H"}, {"frequency_cm-1": 3514, "symmetry": "Bu (⊥ b)", "relative_intensity": 100, "raman_active": false, "kinetic_energy": "H 93%", "motion": "stretches O–H antisymmetrically"}]}, "ground_state": {"method": "r²SCAN+rVV10", "program": "dft", "energy_above_hull_meV_per_atom": 170, "magnetic_order": "none"}, "notes_on_the_results": {"notes": ["The Born charges, as means over directions and each element's atoms, are 1.21 for Li, 0.46 for H, 0.54 for C and −1.40 for O. A line's dipole needn't follow from the mean Born charges, since their principal values run from 0.87 to 1.86 for Li, from −0.08 to 1.34 for H, from −1.97 to 3.12 for C and from −3.17 to −0.65 for O."]}, "run_times": {"this_property": ["r²SCAN+rVV10 finite-difference Γ-point phonons with their ground state (40 atoms, 48 k-points): 10 min on 16 vCPUs (Intel Xeon).", "r²SCAN DFPT permittivity and Born charges with their ground state (40 atoms, 48 k-points, further k-points of its own for the field's response): 34 s on 16 vCPUs (AMD EPYC).", "Together these used 2.9 vCPU-hours."]}}